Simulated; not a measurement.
{"formula": "Pd7Bi", "space_group": "Fm-3m", "property": "Bader charges", "method": {"name": "r²SCAN, with Bader's analysis of the density", "program": "our DFT code", "known_error": "In our tests on over 100 crystals, our DFT code's and VASP's mean charges of an element differed by 0.01 e in the median, and by about 0.3 e at most, in perchlorates, where our DFT code's match a calculation with all the electrons."}, "notes": ["Sites are numbered by element in the order of the structure's list, and are given only where an element's atoms differ by 0.05 e or more.", "A Bader charge is not an oxidation state: in a salt it's usually smaller, and in an alloy it also counts how the atoms share the space.", "Our own script averages the atoms' charges, and gives any maximum of the density on a bond between two like atoms of a non-metal or metalloid to those atoms.", "Electrons between the atoms, as in an electride, count as an atom's unless the density has a maximum there.", "The values leave out spin–orbit coupling."], "values": {"mean_charges_e": {"Pd": -0.11, "Bi": 0.79}, "charges_of_unlike_sites_e": {"Pd1": -0.05, "Pd2": -0.12}, "mean_basin_volumes_Å3": {"Pd": 15.8, "Bi": 17.4}}, "structure": {"cell": {"a": 7.998}, "sites": [["Pd", "4a", 0, 0, 0], ["Pd", "24d", 0, 0.25, 0.25], ["Bi", "4b", 0.5, 0.5, 0.5]], "relaxed_in": "r²SCAN", "starting_structure": "a calculated one from the Open Quantum Materials Database"}, "ground_state": {"method": "r²SCAN", "program": "our DFT code", "energy_above_hull_meV_per_atom": 9, "magnetic_order": "none"}, "run_times": {"this_property": ["Our DFT code, r²SCAN single point with Bader charges (8 atoms, 9×9×9 k-mesh): 11 s on 4 vCPUs (AMD EPYC)."]}}